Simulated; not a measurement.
{"formula": "NaAuTe", "space_group": "P6_3/mmc", "property": "plasma frequency and Fermi velocity", "method": {"name": "r²SCAN+rVV10", "program": "The DFT code and BoltzTraP2 26.3.1", "known_error": "In our tests on 28 metals, its plasma frequencies missed the measured ones by 13% in the median and were mostly too high, most of all in the magnets Fe and FeSn, at 1.7 and 2.6 times the measured."}, "caution": "Some of these results are doubtful; see the notes after them.", "structure": {"cell": {"a": 4.651, "c": 8.244}, "sites": [["Na", "2a", 0, 0, 0], ["Au", "2c", "1/3", "2/3", 0.25], ["Te", "2d", "1/3", "2/3", 0.75]], "relaxed_in": "r²SCAN+rVV10", "starting_structure": "a measured one from the Crystallography Open Database"}, "values": {"plasma_frequency_eV": null, "rms_fermi_velocity_1e5_m_per_s": null, "resistivity_times_mean_free_path_1e-16_ohm_m2": null}, "ground_state": {"method": "r²SCAN+rVV10", "program": "dft", "energy_above_hull_meV_per_atom": 19, "magnetic_order": "none"}, "notes_on_the_results": {"notes": ["The sums over the Fermi surface are at 300 K, without spin–orbit coupling. The plasma frequency is Drude's, unscreened. All electrons are taken to have one mean free path λ, which isn't calculated. Correlations that make electrons heavier are left out. The figures below failed a check, so they are only a guide, and aren't given as values.", "The plasma frequency is 1.06 eV in the ab plane and 0.20 along c, with a root mean square of 0.87. The root-mean-square velocity is 4.90 × 10⁵ m/s. On their own k-mesh, these sums have 0.031 states per eV and atom at the Fermi level.", "The resistivity times λ is 261 × 10⁻¹⁶ Ω m² in the ab plane and 3500 along c, with a harmonic mean of 377. A product of over 999 isn't given as a value, since it is only rough, and the k-mesh's noise can make it far too low.", "These figures aren't quite converged: between the two densest k-meshes that were used, the lowest, the middle and the highest plasma frequency differ by 0.00, 0.05 and 0.05 eV, and their root mean square by 5%.", "These figures fail our check of the slopes at some points, where the interpolated ones are about 6% too shallow.", "The remaining notes are on the crystal's structure and ground state.", "The ground state's bands, in r²SCAN+rVV10, touch or overlap only slightly, and that functional can close a real gap."]}, "run_times": {"this_property": ["r²SCAN+rVV10 single point with band energies, 2 runs (6 atoms, 405 k-points): 12 s (bands at 56 k-points) and 17 s (bands at 120 k-points) on 4 vCPUs (AMD EPYC).", "r²SCAN+rVV10 single point with band energies, 19 runs (6 atoms, 405 k-points): from 6 s (bands at 320 k-points) to 32 s (bands at 1,643 k-points) on 16 vCPUs (AMD EPYC), summing to 5.8 min.", "BoltzTraP2, band interpolation and Boltzmann transport, 5 runs (6 atoms, 6 bands): from 5 s (56 irreducible k-points) to 24 s (1,764 irreducible k-points) on 4 vCPUs (AMD EPYC), summing to 47 s.", "BoltzTraP2, band interpolation and Boltzmann transport, 2 runs (6 atoms, 6 bands): 2.3 min (4,930 irreducible k-points) and 19 min (13,202 irreducible k-points) on 32 vCPUs.", "Together these used 13 vCPU-hours."]}}